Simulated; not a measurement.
{"formula": "Li4GaOsO6", "space_group": "C2", "property": "effective masses", "method": {"name": "r²SCAN without spin–orbit coupling or phonons, as the bare bands' conductivity masses, averaged over each edge's carriers at 300 K", "program": "The DFT code and BoltzTraP2 26.3.1"}, "notes": ["A carrier's mass is the harmonic mean over directions.", "The distance to the next band is the least at one k-point, among the states within 0.1 eV of the edge.", "The masses are averaged over magnetic domains.", "Spin–orbit coupling on its heavy atoms can change the masses markedly.", "The moments are held in their order, which a real crystal may have lost at 300 K. Another order, even of nearly the same energy, can halve or double a heavy mass.", "The remaining notes are on the crystal's structure and ground state.", "With spin–orbit coupling a gap in r²SCAN is usually too narrow, so it needn't be nearer the real one than the gap without.", "The magnetic orders were compared without spin–orbit coupling, which is strong on Os, and can change which is lowest.", "r²SCAN can choose the wrong magnetic order, or give one to a crystal that really has none."], "caution": "Some of these results are doubtful; see the notes after them.", "values": {"electron_mass_mₑ": 6.2, "electron_masses_by_direction_mₑ": {"along b": 3.1, "at 9° from a": 8.6, "at 9° from the normal to the ab plane": 22}, "electron_density_of_states_mass_mₑ": 12, "effective_density_of_conduction_states_at_300_K_per_cm3": 1.1e+21, "distance_to_the_next_conduction_band_of_its_spin_eV": 0.05, "hole_mass_mₑ": 4.8, "hole_masses_by_direction_mₑ": {"along b": 2.8, "at 11° from [10−1]": 6.5, "at 11° from [101]": 9.7}, "hole_density_of_states_mass_mₑ": 5.3, "effective_density_of_valence_states_at_300_K_per_cm3": 3.1e+20, "distance_to_the_next_valence_band_of_its_spin_eV": 0.13}, "structure": {"cell": {"a": 5.098, "b": 8.804, "c": 5.08, "beta": 109.82}, "sites": [["Li", "2a", 0, 0, 0], ["Li", "2a", 0, 0.3196, 0], ["Li", "2a", 0, 0.6618, 0], ["Li", "2b", 0, 0.16, 0.5], ["Ga", "2b", 0, 0.8272, 0.5], ["Os", "2b", 0, 0.493, 0.5], ["O", "4c", 0.2247, 0.6589, 0.7325], ["O", "4c", 0.2441, 0.4848, 0.2718], ["O", "4c", 0.2487, 0.8374, 0.2701]], "relaxed_in": "r²SCAN", "starting_structure": "a calculated one from the Open Quantum Materials Database"}, "ground_state": {"method": "r²SCAN", "program": "dft", "energy_above_hull_meV_per_atom": 11, "magnetic_order": "antiferromagnetic"}, "notes_on_the_results": {"notes": ["The gap of these bands, 1.48 eV, is well under HSE06's, 2.74, so their edges may be other states than the real ones, or have other shapes.", "The magnetic cell is twice as large as the crystal's primitive cell. That folds the bands, so the next band can be the same one, brought from another wavevector.", "The remaining notes are on the crystal's structure and ground state.", "A non-collinear magnetic order, of which none was calculated, is likely to be lower.", "Without a U, the gap in r²SCAN of a compound with moments on an open d shell can be several times too narrow."], "on_the_method": {"known_error": "We have no test on magnets or on bands as narrow as its electrons' and holes', whose masses depend strongly on the functional, and whose real carriers often hop as small polarons."}}, "run_times": {"this_property": ["r²SCAN single point with band energies, 4 runs (24 atoms, 192 k-points, spin-polarised): from 52 s (bands at 320 k-points) to 89 s (bands at 307 k-points) on 16 vCPUs, summing to 4.7 min.", "BoltzTraP2, band interpolation and Boltzmann transport (24 atoms, 12 bands, 399 irreducible k-points): 6 s on 4 vCPUs (AMD EPYC).", "Together these used 75 vCPU-minutes."]}}